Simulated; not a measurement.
{"formula": "Sc6AgGa5", "space_group": "Cmmm", "property": "relaxed structure and formation energy", "method": {"name": "r²SCAN", "program": "dft", "known_error": "On alloys and other crystals with few anions or none in our tests, it missed measured formation enthalpies by 0.05 eV per atom and volumes by 1.5% on average. Its competing phases and elements may have used any of our builds. Put on one zero, their energies agreed within 0.13 meV per atom in nine of ten, but about one magnetic run in fifty ended in another state."}, "notes": ["A learned potential took the relaxation's first steps, and DFT finished it. No distortion of lower symmetry was looked for, except any that an order of spins or orbitals brings, so the crystal may be unstable against one.", "The hull is built from a list of measured and predicted phases of these elements, in the same method. Most of those were relaxed by a learned potential and then loosely by DFT, which in a few left the potential's cell as it was.", "In our tests the cohesive energies of 22 transition metals missed by 0.4 eV per atom on average, and a compound carries its elements' errors in proportion.", "The states at the Fermi level are averaged over about 0.1 eV.", "A label such as Sc1 counts that element's sites, in the structure's order.", "The formation energy is relative to hcp Sc (ferromagnetic in r²SCAN, unlike the real metal; the moments lower that metal by about 40 meV per Sc atom), fcc Ag and α-Ga.", "Our list of phases has no other structure of this formula, so none was compared."], "structure": {"cell": {"a": 4.751, "b": 14.287, "c": 6.687}, "sites": [["Sc", "4k", 0, 0, 0.2552], ["Sc", "8n", 0, 0.3312, 0.2498], ["Ag", "2b", 0.5, 0, 0], ["Ga", "2c", 0.5, 0, 0.5], ["Ga", "4i", 0, 0.16, 0], ["Ga", "4j", 0, 0.1659, 0.5]], "relaxed_in": "r²SCAN", "before_relaxation": {"source": "a calculated one from the Alexandria database", "space_group": "Cmmm", "cell": {"a": 4.778, "b": 14.374, "c": 6.706}, "sites": [["Sc", "4k", 0, 0, 0.2554], ["Sc", "8n", 0, 0.3312, 0.2502], ["Ag", "2b", 0.5, 0, 0], ["Ga", "2c", 0.5, 0, 0.5], ["Ga", "4i", 0, 0.1604, 0], ["Ga", "4j", 0, 0.1659, 0.5]]}}, "values": {"formation_energy_eV_per_atom": -0.592, "energy_above_hull_meV_per_atom": 34, "cohesive_energy_eV_per_atom": 4.03, "band_gap_eV": 0.0, "states_at_fermi_level_per_eV_per_atom": 0.52, "unenhanced_sommerfeld_coefficient_mJ_per_K2_per_mol_of_atoms": 1.22, "density_g_per_cm3": 5.31, "volume_Å3_per_atom": 18.91, "magnetic_order": "none", "dimensions_of_bonding": 3, "is_polar": false, "nearest_neighbours_Å": {"Sc–Ga": 2.85, "Sc–Ag": 2.92}, "neighbours": {"Sc1": "6 Ga (2 at 2.85 and 4 at 2.88 Å), 2 Ag at 2.92 Å and 6 Sc (1 at 3.27, 4 at 3.39 and 1 at 3.41 Å)", "Sc2": "7 Ga at 2.89 to 2.96 Å, 1 Ag at 2.93 Å and 6 Sc at 3.32 to 3.39 Å", "Ag": "8 Sc (4 at 2.92 and 4 at 2.93 Å) and 6 Ga (4 at 3.30 and 2 at 3.34 Å)", "Ga1": "8 Sc (4 at 2.88 and 4 at 2.94 Å), 2 Ag at 3.34 Å and 4 Ga at 3.36 Å", "Ga2": "8 Sc (2 at 2.85, 4 at 2.91 and 2 at 2.96 Å) and 2 Ag at 3.30 Å", "Ga3": "8 Sc (2 at 2.88, 2 at 2.89 and 4 at 2.91 Å) [cube]"}, "shortest_distances_of_other_pairs_Å": {"Ga–Ga": 3.34}, "lowest_mixture_of_other_formulas": [{"formula": "ScGa", "space_group": "Cmcm", "share_of_atoms": 0.667, "formation_energy_eV_per_atom": -0.683, "structure_is_from": "the Materials Project"}, {"formula": "Sc3Ga2", "space_group": "I4/mcm", "share_of_atoms": 0.208, "formation_energy_eV_per_atom": -0.643, "structure_is_from": "the Materials Project"}, {"formula": "ScAg2", "space_group": "I4/mmm", "share_of_atoms": 0.125, "formation_energy_eV_per_atom": -0.292, "structure_is_from": "the Materials Project"}], "energy_above_that_mixture_meV_per_atom": 34}, "notes_on_the_results": {"notes": ["The relaxed crystal is itself among the listed phases, one from Alexandria.", "No lower state came from starting with parallel or opposed spins."]}, "run_times": {"relaxation_and_ground_state": ["The learned potential PET-MAD, first guess at the structure, which DFT may not use (12 atoms): 12 s on 4 vCPUs (Intel Xeon).", "r²SCAN single point, 11 runs (12 atoms): from 11 s (160 k-points, light settings) to 44 s (144 k-points, spin-polarised, light settings) on 4 vCPUs (AMD EPYC), summing to 4.5 min.", "r²SCAN single point, 2 runs (spin-polarised, light settings): 16 s (12 atoms, 144 k-points) and 17 s (24 atoms, 80 k-points) on 16 vCPUs (AMD EPYC).", "r²SCAN relaxation (12 atoms, 162 k-points, 5 steps): 14 s on 16 vCPUs (AMD EPYC).", "r²SCAN single point with band energies (12 atoms, 192 k-points, bands at 190 k-points): 13 s on 16 vCPUs (AMD EPYC).", "Together these used 35 vCPU-minutes."]}}